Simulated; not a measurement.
{"material": "Pm-3m NdCd(111) on Fm-3m Pd(111)", "family": "joints between two conductors", "design": {"substrate": "Pd", "film": "NdCd", "fit": 1}, "method": "One abrupt interface between two stoichiometric slabs in vacuum, at 0 K, with the film strained to the substrate. Indices are on the axes of each space group's standard setting. Each crystal was relaxed beforehand in r²SCAN+rVV10 in VASP. The learned potential PET-MAD ranked its faces and endings, and with D3 chose the arrangement, and but for magnetic metals and some other magnets set the film's thinning and inner displacements and each slab's far face, which DFT holds as they are. r²SCAN+rVV10 in our DFT code (PAW, 480 eV, dipole correction) relaxed up to 6 Å on each side of the interface, and the same atoms of each slab alone, for up to three pairs of endings. The values are those of the pair with the highest work of separation less the cost of its two cuts, which is the potential's less what the bare slabs gain in DFT.", "check_against_measurements": {"summary": "The works were compared with published values for 30 pairs. The 6 pairs of solid elements, whose values rest on estimated surface energies, were 0.27 J/m² off (root mean square), but the 24 of a metal on a carbide, nitride or boride, mostly measured as liquid drops and then raised by 28% (the median by which the solid metals' calculated surface energies exceed their liquids' measured surface tensions), were 1.3 J/m² too high on average, and their differences hardly beat predicting none (1.15 against 1.26 J/m²). The work functions of 41 faces, nearly all of elements, were 0.31 eV off, and 0.11 eV too low on average. Works between other compounds, and the distance, are unchecked. About a fifth of the library was added after this comparison: most of its magnets, ordered alloys and semimetals, every crystal of over 24 atoms, and those with Pr, Nd or a noble gas.", "properties": {"work of separation": {"bar": "missed, with an error in a change of 1.18 J/m², against a bar of 0.45 and 1.44 for predicting no change", "least_change_taken_as_resolved": "1.45 J/m²"}, "contact potential": {"bar": "missed, with an error in a change of 0.41 eV, against a bar of 0.30 and 0.82 for predicting no change", "least_change_taken_as_resolved": "0.45 eV"}}}, "warnings": ["The 4f electrons of Nd are held in the core, as for a trivalent atom, by pslibrary's PAW files with an added f projector that was set by agreement with VASP.", "Nothing tests how far the two crystals would react in time, or whether this interface could be grown. Other faces, endings or oxygen contents can give very different values."], "substrate": {"formula": "Pd", "space_group": "Fm-3m", "lattice_lengths_A": [3.897, 3.897, 3.897], "face": "(111)", "cells_in_the_ending": 1, "outer_planes_before_relaxing": "Pd, Pd at 2.3 Å", "bare_work_function_eV": 5.33}, "film": {"formula": "NdCd", "space_group": "Pm-3m", "lattice_lengths_A": [3.823, 3.823, 3.823], "face": "(111)", "cells_in_the_ending": 1, "outer_planes_before_relaxing": "Nd, Cd at 1.1 Å, Nd at 2.2 Å", "on_the_relaxed_bare_face": "each element's outermost atom lies at a depth of 0.0 Å for Nd and 0.9 Å for Cd", "note": "The lattice lengths are the unstrained crystal's, and the bare levels the strained film's.", "bare_work_function_eV": 2.61}, "fit": "1 cell of NdCd(111) on 4 of Pd(111), with [1-10] along [10-1], in 26.3 Å² and 36 atoms; the film is strained by +1.9% and +1.9% in the plane and −1.5% along its normal", "values": {"work_of_separation_J_per_m2": 3.75, "shortest_distance_across_A": 2.67, "contact_potential_eV": -2.73}, "standard_errors": {}, "definitions": {"work_of_separation_J_per_m2": "The energy to part the interface into two relaxed slabs, with the film still strained.", "shortest_distance_across_A": "The shortest distance between an atom of the substrate and one of the film.", "contact_potential_eV": "The film's work function less the substrate's, on the bare faces that join."}, "search": ["the learned potential PET-MAD, with D3's dispersion, relaxed 32 placings of 2 pairs of endings, and has a work of separation of 3.80 J/m² for this one", "NdCd ends, before relaxing and in one cell of its face, in Nd, Cd at 1.1 Å, Nd at 2.2 Å", "the potential has no spin, and was given La in place of Nd"], "other_endings": ["in the same DFT with NdCd ending in Cd, Nd at 1.1 Å, Cd at 2.2 Å, which ranks 0.30 J/m² behind: contact potential −1.69 eV and work of separation 3.46 J/m², with a bare work function of 3.64 eV for NdCd and Cd–Pd nearest across (its joined cell's furthest atom, of Pd, moved 0.77 Å)"], "bonding": "shortest distance across 2.67 Å (Nd–Pd, the film's atom first); contacts within 1.17 times their covalent radii and 0.7 Å of both atoms' shortest: Nd–Pd 26.6 per nm² at 2.67–3.37 Å, Cd–Pd 11.4 per nm² at 2.83 Å", "structure": {"cell_A": [[5.512, 0.0, 0.0], [-2.756, 4.773, 0.0], [0.0, 0.0, 38.4]], "symbols": "Pd Pd Pd Pd Pd Pd Pd Pd Pd Pd Pd Pd Pd Pd Pd Pd Pd Pd Pd Pd Pd Pd Pd Pd Cd Nd Cd Nd Cd Nd Cd Nd Cd Nd Cd Nd", "substrate_atoms": 24, "positions_from_the_learned_potential_A": [[1.38, 0.8, 6.74], [0.0, 1.59, 8.99], [-1.38, 2.39, 11.22], [1.38, 0.8, 13.45], [0.0, 1.57, 15.71], [0.01, 0.0, 18.99], [0.0, 3.18, 6.74], [-1.38, 3.97, 8.99], [2.76, 4.77, 11.22], [0.0, 3.19, 13.45], [-1.4, 4.0, 15.71], [-1.35, 2.4, 17.92], [4.14, 0.8, 6.74], [2.76, 1.59, 8.99], [1.38, 2.39, 11.22], [4.14, 0.8, 13.45], [2.76, 1.59, 15.68], [0.01, 4.74, 17.92], [2.76, 3.18, 6.74], [1.38, 3.97, 8.99], [0.0, 4.77, 11.22], [2.76, 3.19, 13.45], [1.4, 3.99, 15.71], [1.36, 2.4, 17.92], [2.75, 4.77, 31.66], [-0.01, 3.18, 30.82], [2.74, 1.59, 29.9], [5.5, 0.0, 28.53], [-0.01, 3.19, 27.52], [2.75, 1.59, 26.32], [5.51, 0.0, 25.23], [0.0, 3.18, 23.87], [2.76, 1.59, 23.22], [-2.75, 4.77, 21.71], [0.0, 3.18, 20.28], [2.76, 1.59, 20.02]], "relaxed_positions_A": [[1.38, 0.8, 6.74], [0.0, 1.59, 8.99], [-1.38, 2.39, 11.22], [1.37, 0.8, 13.46], [-0.01, 1.57, 15.72], [0.01, -0.0, 18.97], [0.0, 3.18, 6.74], [-1.38, 3.97, 8.99], [2.76, 4.77, 11.22], [-0.01, 3.19, 13.47], [-1.41, 4.0, 15.73], [-1.34, 2.4, 17.93], [4.14, 0.8, 6.74], [2.76, 1.59, 8.99], [1.38, 2.39, 11.22], [4.12, 0.8, 13.45], [2.74, 1.6, 15.69], [0.01, 4.74, 17.93], [2.76, 3.18, 6.74], [1.38, 3.97, 8.99], [0.0, 4.77, 11.22], [2.75, 3.19, 13.46], [1.39, 4.0, 15.72], [1.36, 2.4, 17.93], [2.76, 4.77, 31.56], [-0.0, 3.18, 30.72], [2.75, 1.59, 29.8], [5.51, 0.0, 28.43], [-0.0, 3.19, 27.42], [2.76, 1.59, 26.22], [5.51, 0.0, 25.13], [0.01, 3.18, 23.87], [2.76, 1.59, 23.17], [-2.74, 4.77, 21.75], [0.01, 3.18, 20.29], [2.76, 1.59, 20.05]], "largest_force_eV_per_A": 0.049}, "run_times": ["structure search with the learned potential PET-MAD and D3 (36 atoms): 120 s on 16 vCPUs (AMD EPYC).", "r²SCAN+rVV10 relaxation of a slab in our DFT code, 5 runs (12 to 36 atoms): 36 to 202 s each on 16 vCPUs (Intel Xeon).", "r²SCAN+rVV10 single point of a slab in our DFT code, 5 runs (12 to 36 atoms): 40 to 302 s each on 16 vCPUs (Intel Xeon)."]}